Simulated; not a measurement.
{"formula": "Ti4CuZn3", "space_group": "P4/mmm", "property": "altermagnetism and spin splitting", "method": {"name": "r²SCAN", "program": "dft", "known_error": "Its classing of a given order agreed with a second analysis for all 137 antiferromagnets in our tests, so it is as sure as the calculated order and structure."}, "notes": ["These values belong to the calculated collinear order, which may well not be the real one, and another order would have others.", "The remaining notes are on the crystal's structure and ground state.", "r²SCAN can give a metal moments that are too large, or that the real one lacks, and can choose the wrong order."], "caution": "The crystal's structure or ground state is in some doubt; see the notes after the results.", "structure": {"cell": {"a": 3.967, "c": 7.665}, "sites": [["Ti", "4i", 0, 0.5, 0.2463], ["Cu", "1a", 0, 0, 0], ["Zn", "1b", 0, 0, 0.5], ["Zn", "1c", 0.5, 0.5, 0], ["Zn", "1d", 0.5, 0.5, 0.5]], "relaxed_in": "r²SCAN", "starting_structure": "a calculated one from the Alexandria database"}, "values": {"is_altermagnet": false, "largest_spin_moment_within_a_sphere_μB": 0.72}, "ground_state": {"method": "r²SCAN", "program": "dft", "energy_above_hull_meV_per_atom": 20, "magnetic_order": "antiferromagnetic", "kind_of_order_is_decided_in_this_method": false}, "notes_on_the_results": {"notes": ["In the calculated order, spins are parallel out to 2.80 Å, and opposed in all of the Ti–Ti pairs at 3.78 Å and in all at 3.89 Å. The real crystal's pattern can be another.", "It isn't an altermagnet, since an inversion takes one spin's atoms to the other's, which makes the two spins' bands the same at every k-point. None of the orders that were searched is one.", "The remaining notes are on the crystal's structure and ground state.", "The crystal's relaxation moved far from the starting structure.", "The magnetic order is undecided, since the lowest states are too close to rank with confidence."]}}